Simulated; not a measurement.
{"formula": "Rb2Cu3CrF12", "space_group": "C2/m", "property": "Bader charges", "method": {"name": "r²SCAN+U (U = 3 eV on Cu and 1 eV on Cr), with Bader's analysis of the density", "program": "our DFT code", "known_error": "In our tests on over 100 crystals, our DFT code's and VASP's mean charges of an element differed by 0.01 e in the median, and by about 0.3 e at most, in perchlorates, where our DFT code's match a calculation with all the electrons."}, "notes": ["A Bader charge is not an oxidation state: in a salt it's usually smaller, and in an alloy it also counts how the atoms share the space.", "Our own script averages the atoms' charges, and gives any maximum of the density on a bond between two like atoms of a non-metal or metalloid to those atoms.", "The remaining notes are on the crystal's structure and ground state.", "In our tests on five chlorides and bromides, the gap in r²SCAN with a U was up to 1.5 eV too narrow. We have tested no fluoride, whose gap may be several eV too narrow.", "r²SCAN+U can choose the wrong magnetic order, or give one to a crystal that really has none.", "With a U, an order of the d orbitals can distort a crystal far more than it really does."], "caution": "The crystal's structure or ground state is in some doubt; see the notes after the results.", "structure": {"cell": {"a": 12.067, "b": 6.941, "c": 7.672, "beta": 121.77}, "sites": [["Rb", "4i", 0.3901, 0, 0.6703], ["Cu", "2a", 0, 0, 0], ["Cu", "4e", 0.25, 0.25, 0], ["Cr", "2c", 0, 0, 0.5], ["F", "4i", 0.0706, 0, 0.3391], ["F", "4i", 0.3258, 0, 0.0783], ["F", "8j", 0.1162, 0.1876, 0.6563], ["F", "8j", 0.125, 0.2008, 0.0747]], "relaxed_in": "r²SCAN+U (U = 3 eV on Cu and 1 eV on Cr)", "starting_structure": "a calculated one from the Alexandria database"}, "values": {"mean_charges_e": {"Rb": 0.94, "Cu": 1.45, "Cr": 2.33, "F": -0.71}, "mean_basin_volumes_Å3": {"Rb": 29.3, "Cu": 9.1, "Cr": 6.3, "F": 14.7}}, "ground_state": {"method": "r²SCAN+U", "program": "our DFT code", "energy_above_hull_meV_per_atom": 20, "magnetic_order": "ferrimagnetic", "kind_of_order_is_decided_in_this_method": false}, "notes_on_the_results": {"notes": ["The remaining notes are on the crystal's structure and ground state.", "The crystal's structure is within 0.1 Å of space group R-3m.", "The crystal's relaxation began in space group R-3m with 18 atoms in the primitive cell, and didn't keep that symmetry.", "The magnetic order is undecided, since the lowest states are too close to rank with confidence."]}, "run_times": {"this_property": ["Our DFT code, r²SCAN+U single point with Bader charges (18 atoms, 144 k-points, spin-polarised): 84 s on 16 vCPUs (Intel Xeon)."]}}